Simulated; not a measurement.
{"formula": "Ga2SeS2", "space_group": "Cc", "property": "spin–orbit splittings at the band edges", "method": {"name": "r²SCAN with spin–orbit coupling", "program": "dft", "known_error": "In our tests on 11 semiconductors with no atom heavier than tellurium, r²SCAN's split-off energies were typically 5% under the measured ones (in Carrier and Wei, arXiv:cond-mat/0403409), while its gaps are usually too narrow, and its spin splittings have had only one test against measurement (Sakano et al., arXiv:1205.3005)."}, "notes": ["The bands, and so the gap, were made self-consistent with spin–orbit coupling, with no atom moved.", "Coordinates of k are in the reciprocal axes of the conventional cell.", "The remaining notes are on the crystal's structure and ground state.", "The gap in r²SCAN is typically 20 to 30% too narrow, by our tests."], "structure": {"cell": {"a": 11.507, "b": 6.464, "c": 7.209, "beta": 120.71}, "sites": [["Ga", "4a", 0, 0.0683, 0], ["Ga", "4a", 0.1542, 0.4038, 0.4856], ["Se", "4a", 0.3587, 0.3903, 0.1086], ["S", "4a", 0.0302, 0.4137, 0.1095], ["S", "4a", 0.1968, 0.0879, 0.6202]], "relaxed_in": "r²SCAN", "starting_structure": "a calculated one from the Open Quantum Materials Database"}, "values": {"r²SCAN_gap_without_the_coupling_eV": 2.13, "r²SCAN_gap_with_the_coupling_eV": 2.12, "valence_top_at": "near k = (0.02, 0.06, 0)", "conduction_bottom_at": "Γ", "valence_spin_splitting_meV": 10, "valence_spin_splitting_coefficient_α_eV_Å": 0.1, "conduction_spin_splitting_meV": 0, "conduction_spin_splitting_coefficient_α_eV_Å": 0.08}, "ground_state": {"method": "r²SCAN", "program": "dft", "energy_above_hull_meV_per_atom": 10, "magnetic_order": "none"}, "notes_on_the_results": {"notes": ["Without the coupling, neither edge is a threefold level that lies clear of the other bands, so no split-off energy is given.", "Spins at the valence edge: the band's two branches lie 10 meV apart. The edge lies 0.062 Å⁻¹ from Γ, where time reversal makes them meet, and 2.8 meV higher than the band there. Near Γ they part by 2αk, with a linear coefficient α of 0.10 eV Å along [0 1 0], under 0.05 along [0 0 1], and next to nothing at right angles to both. The spins mix Rashba's pattern with Dresselhaus's. Their component along any one axis makes up at most 82% of their squared length, with each direction of k weighted by its splitting squared. Rashba's pattern makes up 47% of the spins' squared length, with the same weights.", "Spins at the conduction edge: the band's two branches lie within 1 meV of each other. Near Γ they part by 2αk, with a linear coefficient α of 0.08 eV Å along [0 1 0], under 0.05 roughly along [3 0 2], and next to nothing at right angles to both. The spins circle round the point at right angles to k, in Rashba's pattern. Their component along any one axis makes up at most 74% of their squared length, with each direction of k weighted by its splitting squared. Rashba's pattern makes up 93% of the spins' squared length, with the same weights.", "The remaining notes are on the crystal's structure and ground state.", "The crystal lies 10 meV per atom above another structure of this formula, one built by analogy with a form of Ga₂TeS₂, in space group I4_1md."]}, "run_times": {"this_property": ["r²SCAN+SOC single point with band energies (10 atoms, 48 k-points, with a search for the band edges over many further k-points): 39 s on 16 vCPUs (AMD EPYC)."]}}